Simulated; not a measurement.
{"formula": "Cu6AlSi", "space_group": "P4/mmm", "property": "electric field gradients and quadrupole couplings", "method": {"name": "r²SCAN", "program": "dft", "known_error": "In our tests on 74 crystals, 83 quadrupole couplings of various elements lay typically 10% from the measured ones, and within 25% four times in five, though small ones can be far off."}, "notes": ["The gradients are for atoms at rest. Vzz is the tensor's principal value of largest size. A coupling is the size of eQVzz/h, for the isotope's tabulated quadrupole moment Q (Stone, IAEA, INDC(NDS)-0833, 2021). A site's number counts its element's sites in the structure's order."], "caution": "Some of these results are doubtful; see the notes after them.", "values": {"sites": {"Cu1": {"Vzz_1e21_V_per_m2": -3.01, "asymmetry": 0.0, "Vzz_axis": "along c", "isotope": "63Cu", "quadrupole_coupling_size_MHz": 16.0, "highest_NQR_line_MHz": 8.01}, "Cu2": {"Vzz_1e21_V_per_m2": -2.72, "asymmetry": 0.0, "Vzz_axis": "along c", "isotope": "63Cu", "quadrupole_coupling_size_MHz": 14.5, "highest_NQR_line_MHz": 7.23}, "Cu3": {"Vzz_1e21_V_per_m2": -2.87, "asymmetry": 0.06, "Vzz_axis": "at right angles to c", "isotope": "63Cu", "quadrupole_coupling_size_MHz": 15.3, "highest_NQR_line_MHz": 7.63}, "Al": {"Vzz_1e21_V_per_m2": 0.24, "asymmetry": 0.0, "isotope": "27Al", "quadrupole_coupling_size_MHz": 0.835, "highest_NQR_line_MHz": 0.25}, "Si": {"Vzz_1e21_V_per_m2": -0.04}}}, "structure": {"cell": {"a": 3.617, "c": 7.234}, "sites": [["Cu", "1a", 0, 0, 0], ["Cu", "1b", 0, 0, 0.5], ["Cu", "4i", 0, 0.5, 0.2559], ["Al", "1c", 0.5, 0.5, 0], ["Si", "1d", 0.5, 0.5, 0.5]], "relaxed_in": "r²SCAN", "starting_structure": "a calculated one from the Alexandria database"}, "ground_state": {"method": "r²SCAN", "program": "dft", "energy_above_hull_meV_per_atom": 22, "magnetic_order": "none"}, "notes_on_the_results": {"notes": ["By Löwdin's projections, Cu1's d orbitals hold 9.75 electrons, and dxy + dx²−y² − (dxz + dyz)/2 − dz² is −0.04, with z along the axis of Vzz; Cu2's d orbitals hold 9.73 electrons, and dxy + dx²−y² − (dxz + dyz)/2 − dz² is −0.06, with z along the axis of Vzz; Cu3's d orbitals hold 9.74 electrons, and dxy + dx²−y² − (dxz + dyz)/2 − dz² is −0.05, with z along the axis of Vzz. These counts move charge from anions to cations, so they compare only between sites with like neighbours, and to about 0.03 electron. A positive imbalance makes Vzz more positive, but uneven p orbitals, which aren't counted, often outweigh it.", "At Al and Si, a coarser mesh of k-points may change the gradient by up to a quarter, or by 0.04 × 10²¹ V/m² where it is small.", "At Si the asymmetry comes out as 0.00. Only Vzz is given as a value, and it shows only that the gradient is near zero, since in a metal so small a one may be mostly the k-mesh's noise.", "The remaining notes are on the crystal's structure and ground state.", "Another structure of this formula, one built by analogy with a form of Cu₆AlGe, in space group Pmm2, lies 10 meV per atom below the crystal."]}, "run_times": {"this_property": ["r²SCAN single point with electric field gradients (8 atoms, 4,096 k-points): 17 s on 16 vCPUs (AMD EPYC).", "r²SCAN single point with electric field gradients (8 atoms, 1,960 k-points): 29 s on 4 vCPUs (AMD EPYC).", "r²SCAN single point (8 atoms, 968 k-points): 25 s on 4 vCPUs (AMD EPYC).", "Together these used 8.1 vCPU-minutes."]}}